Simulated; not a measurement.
{"formula": "ScAg3Au", "space_group": "Cm", "property": "relaxed structure and formation energy", "method": {"name": "r²SCAN", "program": "dft", "known_error": "On alloys and other crystals with few anions or none in our tests, it missed measured formation enthalpies by 0.05 eV per atom and volumes by 1.5% on average. Its competing phases and elements may have used any of our builds. Put on one zero, their energies agreed within 0.13 meV per atom in nine of ten, but about one magnetic run in fifty ended in another state."}, "notes": ["A learned potential took the relaxation's first steps, and DFT finished it. No distortion of lower symmetry was looked for, except any that an order of spins or orbitals brings, so the crystal may be unstable against one.", "The values with spin–orbit coupling rest on a further run, with no atom moved. All the others leave it out.", "The hull is built from a list of measured and predicted phases of these elements, in the same method. Most of those were relaxed by a learned potential and then loosely by DFT, which in a few left the potential's cell as it was.", "In our tests the cohesive energies of 22 transition metals missed by 0.4 eV per atom on average, and a compound carries its elements' errors in proportion.", "The states at the Fermi level are averaged over about 0.1 eV.", "A label such as Ag1 counts that element's sites, in the structure's order.", "The formation energy is relative to hcp Sc (ferromagnetic in r²SCAN, unlike the real metal; the moments lower that metal by about 40 meV per Sc atom), fcc Ag and fcc Au.", "Our list of phases has no other structure of this formula, so none was compared."], "values": {"formation_energy_eV_per_atom": -0.325, "energy_above_hull_meV_per_atom": 44, "cohesive_energy_eV_per_atom": 3.54, "band_gap_eV": 0.0, "states_at_fermi_level_per_eV_per_atom": 0.33, "unenhanced_sommerfeld_coefficient_mJ_per_K2_per_mol_of_atoms": 0.78, "density_g_per_cm3": 10.6, "volume_Å3_per_atom": 17.71, "magnetic_order": "none", "formation_energy_with_spin_orbit_eV_per_atom": -0.333, "band_gap_with_spin_orbit_eV": 0.0, "states_at_fermi_level_with_spin_orbit_per_eV_per_atom": 0.33, "dimensions_of_bonding": 3, "is_polar": true, "nearest_neighbours_Å": {"Sc–Au": 2.85, "Ag–Ag": 2.89}, "neighbours": {"Sc": "3 Au (2 at 2.85 and 1 at 2.93 Å) and 9 Ag at 2.91 to 3.00 Å [cuboctahedron]", "Ag1": "6 Ag (4 at 2.90, 1 at 2.91 and 1 at 2.93 Å), 3 Sc (1 at 2.91 and 2 at 2.96 Å) and 3 Au (1 at 2.92 and 2 at 2.95 Å) [cuboctahedron]", "Ag2": "6 Ag at 2.89 to 3.00 Å, 3 Au (2 at 2.93 and 1 at 2.99 Å) and 3 Sc (2 at 2.93 and 1 at 2.96 Å) [cuboctahedron]", "Ag3": "6 Ag at 2.89 to 3.00 Å, 3 Sc (2 at 2.92 and 1 at 3.00 Å) and 3 Au (2 at 2.92 and 1 at 2.96 Å) [cuboctahedron]", "Au": "3 Sc (2 at 2.85 and 1 at 2.93 Å) and 9 Ag at 2.92 to 2.99 Å [cuboctahedron]"}, "lowest_mixture_of_other_formulas": [{"formula": "ScAgAu", "space_group": "I4mm", "share_of_atoms": 0.6, "formation_energy_eV_per_atom": -0.616, "structure_is_from": "OQMD"}, {"formula": "Ag", "share_of_atoms": 0.4}], "energy_above_that_mixture_meV_per_atom": 44}, "structure": {"cell": {"a": 9.24, "b": 4.068, "c": 6.564, "beta": 134.12}, "sites": [["Sc", "2a", 0, 0, 0], ["Ag", "2a", 0.197, 0, 0.5894], ["Ag", "2a", 0.5925, 0, 0.7839], ["Ag", "2a", 0.7996, 0, 0.3936], ["Au", "2a", 0.3932, 0, 0.1805]], "relaxed_in": "r²SCAN", "before_relaxation": {"source": "a calculated one from the Open Quantum Materials Database", "space_group": "Cm", "cell": {"a": 9.325, "b": 4.096, "c": 6.6, "beta": 134.53}, "sites": [["Sc", "2a", 0, 0, 0], ["Ag", "2a", 0.1975, 0, 0.5911], ["Ag", "2a", 0.5937, 0, 0.7871], ["Ag", "2a", 0.7994, 0, 0.3942], ["Au", "2a", 0.3942, 0, 0.1825]]}}, "notes_on_the_results": {"notes": ["No lower state came from starting with parallel or opposed spins."]}, "run_times": {"relaxation_and_ground_state": ["The learned potential PET-MAD, first guess at the structure, which DFT may not use (5 atoms): 12 s on 4 vCPUs (AMD EPYC).", "r²SCAN single point, 6 runs (5 atoms): from 13 s (96 k-points, spin-polarised) to 38 s (1,080 k-points) on 4 vCPUs (AMD EPYC), summing to 2.3 min.", "r²SCAN single point, 4 runs (10 atoms, 180 k-points, spin-polarised, light settings): 12 to 18 s each on 16 vCPUs (AMD EPYC), summing to 57 s.", "r²SCAN relaxation, 2 runs (5 atoms): 12 s (486 k-points, 5 steps) and 18 s (1,080 k-points, 4 steps) on 16 vCPUs (AMD EPYC).", "r²SCAN single point with band energies (5 atoms, 500 k-points, bands at 710 k-points): 26 s on 16 vCPUs (Intel Xeon).", "r²SCAN single point with density of states (5 atoms, 245 k-points, 1,960-point k-mesh for the density of states): 12 s on 16 vCPUs (AMD EPYC).", "r²SCAN+SOC single point with density of states (5 atoms, 245 k-points, 1,960-point k-mesh for the density of states): 25 s on 16 vCPUs (AMD EPYC).", "Together these used 50 vCPU-minutes."]}}